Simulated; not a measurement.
{"formula": "Li2ZrF6", "space_group": "P-31m", "property": "relaxed structure and ground state", "method": {"name": "BLYP", "program": "dft", "in_general": "The crystal is relaxed with density functional theory in a plane-wave PAW code, using BLYP, a GGA functional, with spin. DFT starts from a learned potential's guess (PET-MAD or PET-OMat) where that lies near the starting structure, and from the starting structure too where the guess goes far. A few collinear magnetic orders are tried wherever a moment survives, and the relaxation keeps the starting symmetry unless such an order lowers it. All this is at 0 K, for perfectly ordered crystals, without zero-point energy, spin–orbit coupling, a Hubbard U or long-range dispersion forces."}, "structure": {"cell": {"a": 5.085, "c": 4.73}, "sites": [["Li", "2c", "1/3", "2/3", 0], ["Zr", "1b", 0, 0, 0.5], ["F", "6k", 0.3256, 0, 0.2445]], "relaxed_in": "BLYP", "starting_structure": "a measured one from the Crystallography Open Database", "before_relaxation": {"space_group": "P-31m", "cell": {"a": 4.973, "c": 4.658}, "sites": [["Li", "2c", "1/3", "2/3", 0], ["Zr", "1b", 0, 0, 0.5], ["F", "6k", 0.3276, 0, 0.245]]}}, "values": {"volume_Å3_per_atom": 11.77, "density_g_per_cm3": 3.43, "formation_energy_eV_per_atom": -3.57, "band_gap_eV": 6.66, "least_direct_gap_eV": 6.73, "magnetic_order": "none"}, "measured": ["Measured at an unlisted temperature: a = 4.973 Å and c = 4.658 Å (Brunton, Acta Crystallographica B 29, 2294, 1973; COD 2106851). The relaxed volume is 6.2% larger. In the measured cell, the relaxed fractional coordinates put every atom within 0.01 Å of its measured place."], "notes_on_the_results": {"notes": ["Relaxed Li₂ZrF₆: space group P-31m, 9 atoms in the primitive cell, 11.77 Å³ per atom, 3.43 g/cm³", "Neighbours: Li has 6 F at 2.07 Å [LiF₆ octahedron]. Zr has 6 F at 2.05 Å [ZrF₆ octahedron]. F has 1 Zr at 2.05 Å and 2 Li at 2.07 Å. The shortest Li–Li distance is 2.94 Å and Li–Zr 3.77 Å.", "Formation energy: −3.570 eV per atom, from bcc Li (space group Im-3m), hcp Zr (space group P6_3/mmc) and F₂ molecules.", "Magnetism: no moments survive from a start with parallel spins.", "Band gap (BLYP): 6.66 eV, indirect, from Γ to M. The least direct gap is 6.73 eV, at a point near k = (0.56, −0.12, 0.17). Here k is in the reciprocal axes of the conventional cell."]}, "run_times": {"this_calculation": ["BLYP single point, 2 runs (9 atoms): 3 s (5×5×5 k-mesh, spin-polarised) and 5 s (8×8×8 k-mesh) on 4 vCPUs (AMD EPYC).", "BLYP relaxation (9 atoms, 5×5×5 k-mesh, 6 steps): 5 s on 4 vCPUs (AMD EPYC).", "BLYP single point with band energies, 3 runs (9 atoms, 96 k-points): from 3 s (bands at 32 k-points) to 4 s (bands at 81 k-points) on 4 vCPUs (AMD EPYC), summing to 10 s.", "Together these used 92 vCPU-seconds."]}}